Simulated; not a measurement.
{"title": "N in place of Ge, by its depth in H-covered Ge(001)-2×1", "sort": "surface segregation", "process": "epitaxy on Ge from the vapour, or its doping, pretreatment or contamination", "equation": "N (deep) + Ge (shallow) → N (shallow) + Ge (deep)", "surface": "H-covered Ge(001)-2×1: rows of dimers, four to a cell. Each dangling bond bears H.", "series": [{"series": "surface segregation, as the dopant changes (crystal: Ge; face: (001)-2×1; cover: H; in a cell of four dimers)", "what_changes": "the dopant", "here": "N"}, {"series": "surface segregation, as the crystal changes (dopant: N; face: (001)-2×1; cover: H)", "what_changes": "the crystal", "here": "Ge, in a cell of four dimers"}, {"series": "surface segregation, as the cover changes (dopant: N; crystal: Ge; face: (001)-2×1; in a cell of four dimers)", "what_changes": "the cover", "here": "H"}, {"series": "surface segregation, as the face changes (dopant: N; crystal: Ge; cover: H)", "what_changes": "the face", "here": "(001)-2×1, in a cell of four dimers"}], "method": {"slab": "The slab has 14 atomic layers, and was built at the bulk's r²SCAN+rVV10 lattice constants. Its lowest two layers are held, as is the underside's ending of H. The top's reconstruction and cover were chosen, and weren't tested against others. The dopant was relaxed from the lattice's sites, and from those with four neighbours in the lattice also with one bond stretched. No other form, such as an interstitial, was searched for. For this record DFT relaxed all but the 32 held atoms of the slab's 136 (Ge₁₁₁NH₂₄), in a periodic cell of 11.31 by 11.31 Å at 90° (1.28 nm²) that is 32.5 Å high.", "dft": "Plane-wave PAW DFT in our DFT code, with a cutoff of 510 eV (around which the plane waves fade out), a 2×2 mesh of k-points shifted from Γ by 0.5 and 0.5 of a step, Gaussian smearing of 0.02 eV and a dipole correction. Each gas is one molecule in a box, at the same cutoff. Structures were converged on r²SCAN+rVV10's own forces, to 0.03 eV/Å unless a doubt says otherwise, by our optimiser, in which a learned potential only chooses the next point. Each energy is then a single point with a search for lower electronic states, magnetic ones included. The values in HSE06-D3(BJ), rev-vdW-DF2 and RPBE are such single points on r²SCAN+rVV10's structures, and not those methods' own minima or saddles. RPBE has no dispersion term, so can put a state that dispersion binds, as it does a large adsorbed molecule, far too high. The values on a finer k-mesh are single points on the same structures.", "search": "Each slab was relaxed by DFT from the built lattice, with no search for rebuilt forms, so a lower form may exist.", "warnings": "The optimiser's points go through the program's interface for dynamics, which can warn of a trajectory's energy whenever the search jumps to an unrelated structure. A real change of electronic state at a given structure shows against its single point, and is then listed as a doubt."}, "known_errors": ["This sort of step missed our check against measurements. Against 6 measured segregation enthalpies on Si(001) and Ge(001), r²SCAN+rVV10 was off by 0.29 eV on average (53% of their mean size), and too low in 4. On the same structures the error was 0.30 eV (53%) in HSE06-D3(BJ), 0.26 eV (47%) in rev-vdW-DF2, 0.28 eV (51%) in RPBE. Of 9 differences over 0.3 eV between those cases, r²SCAN+rVV10 had the right sign in 8, and was off by 0.39 eV (72%) on average. The references are all one laboratory's, from growth that may not have reached equilibrium, and no compound was checked.", "On our structures, mostly of non-metals, VASP's single points repeated 133 of r²SCAN+rVV10's barriers to 0.008 eV on average (1% of their mean size), and 159 reaction energies to 0.012 eV (1%). A finer k-mesh moved such values by under 0.01 eV on average (under 1%), and by 0.17 eV at most.", "Segregation energies can depend more on the k-mesh than that average, where the dopant gives a carrier. A dopant can also give its carrier to the surface's own states, and its energy then needn't have levelled off by the deep reference's layer.", "Energies are electronic ones, extrapolated to no smearing, with no zero-point, thermal or entropy terms and no spin–orbit coupling. They hold for this slab and coverage, and the slab's size wasn't varied for this case."], "doubts": ["Some of these results are doubtful; see the notes after them."], "values": [{"quantity": "segregation energy to the top atomic layer", "definition": "The neutral slab's energy with the N atom there, less that with it in the ninth atomic layer, so it's negative where the shallower site is favoured. There is one N atom to 128 Å² of the face, so neither state is the dilute bulk's. In a covered site the N atom starts bonded to that site's H. A state whose carrier was spread out was also relaxed from the structure and moments of one in which it's trapped.", "eV": {"r²SCAN+rVV10": -1.48, "HSE06-D3(BJ)": -1.59, "rev-vdW-DF2": -1.39, "RPBE": -1.43, "r²SCAN+rVV10 on a finer k-mesh": -1.36}, "agreement": "The slab's 3 methods with dispersion agree on the sign, and span 0.20 eV, or 14% of r²SCAN+rVV10's value. RPBE, without dispersion, has the same sign as r²SCAN+rVV10."}, {"quantity": "segregation energy to the second atomic layer", "definition": "As for the value before, at this site.", "eV": {"r²SCAN+rVV10": -0.77, "HSE06-D3(BJ)": -0.96, "rev-vdW-DF2": -0.53, "RPBE": -0.57, "r²SCAN+rVV10 on a finer k-mesh": -0.73}, "agreement": "The slab's 3 methods with dispersion agree on the sign, and span 0.43 eV, or 56% of r²SCAN+rVV10's value. RPBE, without dispersion, has the same sign as r²SCAN+rVV10."}, {"quantity": "segregation energy to the third atomic layer (between the dimer rows)", "definition": "As for the value before, at this site.", "eV": {"r²SCAN+rVV10": 0.33, "HSE06-D3(BJ)": 0.23, "rev-vdW-DF2": 0.46, "RPBE": 0.37, "r²SCAN+rVV10 on a finer k-mesh": 0.37}, "agreement": "The slab's 3 methods with dispersion agree on the sign, and span 0.23 eV, or 70% of r²SCAN+rVV10's value. RPBE, without dispersion, has the same sign as r²SCAN+rVV10."}, {"quantity": "segregation energy to the third atomic layer (under a dimer row)", "definition": "As for the value before, at this site.", "eV": {"r²SCAN+rVV10": -0.59, "HSE06-D3(BJ)": -0.66, "rev-vdW-DF2": -0.51, "RPBE": -0.45, "r²SCAN+rVV10 on a finer k-mesh": -0.58}, "agreement": "The slab's 3 methods with dispersion agree on the sign, and span 0.15 eV, or 25% of r²SCAN+rVV10's value. RPBE, without dispersion, has the same sign as r²SCAN+rVV10."}, {"quantity": "segregation energy to the fourth atomic layer (between the dimer rows)", "definition": "As for the value before, at this site.", "eV": {"r²SCAN+rVV10": 0.22, "HSE06-D3(BJ)": 0.13, "rev-vdW-DF2": 0.35, "RPBE": 0.26, "r²SCAN+rVV10 on a finer k-mesh": 0.26}, "agreement": "The slab's 3 methods with dispersion agree on the sign, and span 0.22 eV, or 100% of r²SCAN+rVV10's value. RPBE, without dispersion, has the same sign as r²SCAN+rVV10."}, {"quantity": "segregation energy to the fourth atomic layer (under a dimer row)", "definition": "As for the value before, at this site.", "eV": {"r²SCAN+rVV10": -0.33, "HSE06-D3(BJ)": -0.38, "rev-vdW-DF2": -0.27, "RPBE": -0.25, "r²SCAN+rVV10 on a finer k-mesh": -0.33}, "agreement": "The slab's 3 methods with dispersion agree on the sign, and span 0.11 eV, or 33% of r²SCAN+rVV10's value. RPBE, without dispersion, has the same sign as r²SCAN+rVV10."}, {"quantity": "segregation energy to the sixth atomic layer", "definition": "As for the value before, at this site.", "eV": {"r²SCAN+rVV10": -0.03, "HSE06-D3(BJ)": -0.03, "rev-vdW-DF2": -0.03, "RPBE": -0.02, "r²SCAN+rVV10 on a finer k-mesh": -0.03}, "agreement": "The slab's 3 methods with dispersion agree on the sign, and span 0.00 eV."}, {"quantity": "segregation energy to the top atomic layer, with that site's H gone to the gas as ½ H₂", "definition": "The energy of the slab with a bare N atom in its top layer and of half a H₂ molecule, less that of the wholly covered slab with the N atom in the ninth atomic layer.", "eV": {"r²SCAN+rVV10": -1.2, "HSE06-D3(BJ)": -1.37, "rev-vdW-DF2": -1.0, "RPBE": -1.17, "r²SCAN+rVV10 on a finer k-mesh": -1.16}, "agreement": "The slab's 3 methods with dispersion agree on the sign, and span 0.37 eV, or 31% of r²SCAN+rVV10's value. RPBE, without dispersion, has the same sign as r²SCAN+rVV10."}], "notes": ["In HSE06-D3(BJ) the total moment of the state “N in the top atomic layer” doesn't fit the number of electrons, since levels are partly filled over the k-points. A state with a gap may lie lower in that method.", "rev-vdW-DF2's values are less sure, since the program warned of the state “N in the second atomic layer” (changed spin)."], "states": {"about": "All of these are r²SCAN+rVV10's, unless a key names another method. An atom's number is its place in the cell, and a bonded neighbour is any atom within about 1.3 times the sum of the covalent radii, which at a saddle can be a mere contact. Bader's charges are left out where their basins were doubtful, and on a slab with covalent bonds between like atoms, where their signs can mislead. Löwdin's are on another scale, and are too positive by the electrons that their orbitals miss, as their mean shows. Atoms' moments are Hirshfeld's. A slab's gap and edges are those of the whole thin slab at its k-points, surface states and underside included, so they aren't the material's own. Those points omit Γ, so they can overstate even the slab's gap, and serve only to compare states. Where a molecule has no bound empty level, its LUMO is a state of its box. The dipole is the whole cell's, and is positive where its positive end is on top.", "each": [{"state": "N in the top atomic layer", "formula": "Ge₁₁₁NH₂₄", "forms_relaxed_by_dft": 2, "bonded_neighbours_Å": {"N6": "H135 1.03, Ge8 2.06, Ge12 2.10, Ge13 2.10"}, "loewdin_charges_e": {"N6": -0.7, "mean of all atoms": 0.03}, "gap_eV": {"r²SCAN+rVV10": 0.0, "HSE06-D3(BJ)": 0.0}, "dipole_e_Å": 0.22, "positions_Å": "N6 6.30 6.30 24.73; Ge8 7.74 7.74 25.03; Ge12 7.10 4.53 23.95; Ge13 4.53 7.10 23.95; H135 6.05 6.04 25.68"}, {"state": "N in the second atomic layer", "formula": "Ge₁₁₁NH₂₄", "forms_relaxed_by_dft": 2, "bonded_neighbours_Å": {"N12": "Ge22 1.92, Ge6 1.93, Ge4 1.93"}, "loewdin_charges_e": {"N12": -0.75, "mean of all atoms": 0.03}, "moments_muB": {"cell": 1.0, "Ge20": 0.38}, "gap_eV": {"r²SCAN+rVV10": 0.48, "HSE06-D3(BJ)": 0.78}, "band_edges_from_the_vacuum_eV": {"r²SCAN+rVV10": {"highest_filled": -4.48, "lowest_empty": -4.01}, "HSE06-D3(BJ)": {"highest_filled": -4.61, "lowest_empty": -3.83}}, "dipole_e_Å": 0.12, "positions_Å": "Ge4 8.84 3.73 24.92; Ge6 6.56 6.01 24.92; N12 7.58 4.75 23.87; Ge22 8.53 5.70 22.50"}, {"state": "N in the third atomic layer (between the dimer rows)", "formula": "Ge₁₁₁NH₂₄", "forms_relaxed_by_dft": 2, "bonded_neighbours_Å": {"N20": "Ge9 1.96, Ge26 1.97, Ge27 1.97"}, "loewdin_charges_e": {"N20": -0.72, "mean of all atoms": 0.03}, "moments_muB": {"cell": 1.0, "Ge12": 0.45}, "gap_eV": {"r²SCAN+rVV10": 0.42, "HSE06-D3(BJ)": 0.76}, "band_edges_from_the_vacuum_eV": {"r²SCAN+rVV10": {"highest_filled": -4.68, "lowest_empty": -4.26}, "HSE06-D3(BJ)": {"highest_filled": -4.82, "lowest_empty": -4.06}}, "dipole_e_Å": 0.04, "positions_Å": "Ge9 4.29 1.46 23.45; N20 5.40 2.57 22.27; Ge26 6.81 1.58 21.31; Ge27 4.41 3.98 21.31"}, {"state": "N in the third atomic layer (under a dimer row)", "formula": "Ge₁₁₁NH₂₄", "forms_relaxed_by_dft": 3, "bonded_neighbours_Å": {"N22": "Ge12 2.07, Ge14 2.07, Ge28 2.08, Ge30 2.08"}, "loewdin_charges_e": {"N22": -0.67, "mean of all atoms": 0.03}, "moments_muB": {"cell": 1.0}, "gap_eV": {"r²SCAN+rVV10": 0.1, "HSE06-D3(BJ)": 0.26}, "band_edges_from_the_vacuum_eV": {"r²SCAN+rVV10": {"highest_filled": -4.02, "lowest_empty": -3.92}, "HSE06-D3(BJ)": {"highest_filled": -3.96, "lowest_empty": -3.7}}, "dipole_e_Å": 0.12, "positions_Å": "Ge12 7.32 4.49 23.53; Ge14 9.65 6.82 23.53; N22 8.49 5.66 22.28; Ge28 9.73 4.42 21.16; Ge30 7.24 6.90 21.16"}, {"state": "N in the fourth atomic layer (between the dimer rows)", "formula": "Ge₁₁₁NH₂₄", "forms_relaxed_by_dft": 2, "bonded_neighbours_Å": {"N27": "Ge21 1.96, Ge38 1.97, Ge35 1.97"}, "loewdin_charges_e": {"N27": -0.73, "mean of all atoms": 0.03}, "moments_muB": {"cell": 1.0, "Ge20": 0.44}, "gap_eV": {"r²SCAN+rVV10": 0.52, "HSE06-D3(BJ)": 0.86}, "band_edges_from_the_vacuum_eV": {"r²SCAN+rVV10": {"highest_filled": -4.63, "lowest_empty": -4.11}, "HSE06-D3(BJ)": {"highest_filled": -4.77, "lowest_empty": -3.92}}, "dipole_e_Å": 0.05, "positions_Å": "Ge21 3.05 5.43 22.24; N27 4.01 4.48 20.82; Ge35 3.02 3.12 19.79; Ge38 5.36 5.46 19.79"}, {"state": "N in the fourth atomic layer (under a dimer row)", "formula": "Ge₁₁₁NH₂₄", "forms_relaxed_by_dft": 3, "bonded_neighbours_Å": {"N30": "Ge22 2.08, Ge24 2.09, Ge40 2.11, Ge38 2.11"}, "loewdin_charges_e": {"N30": -0.66, "mean of all atoms": 0.03}, "moments_muB": {"cell": 1.0}, "gap_eV": {"r²SCAN+rVV10": 0.14, "HSE06-D3(BJ)": 0.3}, "band_edges_from_the_vacuum_eV": {"r²SCAN+rVV10": {"highest_filled": -4.08, "lowest_empty": -3.95}, "HSE06-D3(BJ)": {"highest_filled": -4.03, "lowest_empty": -3.73}}, "dipole_e_Å": 0.11, "positions_Å": "Ge22 8.30 5.84 22.12; Ge24 5.84 8.30 22.12; N30 7.07 7.07 20.98; Ge38 5.80 5.80 19.86; Ge40 8.34 8.34 19.86"}, {"state": "N in the sixth atomic layer", "formula": "Ge₁₁₁NH₂₄", "forms_relaxed_by_dft": 3, "bonded_neighbours_Å": {"N44": "Ge52 2.09, Ge36 2.12, Ge38 2.12, Ge54 2.16"}, "loewdin_charges_e": {"N44": -0.65, "mean of all atoms": 0.03}, "moments_muB": {"cell": 1.0}, "gap_eV": {"r²SCAN+rVV10": 0.16, "HSE06-D3(BJ)": 0.32}, "band_edges_from_the_vacuum_eV": {"r²SCAN+rVV10": {"highest_filled": -4.23, "lowest_empty": -4.08}, "HSE06-D3(BJ)": {"highest_filled": -4.19, "lowest_empty": -3.87}}, "dipole_e_Å": 0.09, "positions_Å": "Ge36 8.26 2.97 19.45; Ge38 5.79 5.43 19.45; N44 7.03 4.20 18.25; Ge52 5.83 3.01 17.02; Ge54 8.31 5.48 17.05"}, {"state": "N in the ninth atomic layer", "formula": "Ge₁₁₁NH₂₄", "forms_relaxed_by_dft": 3, "bonded_neighbours_Å": {"N70": "Ge59 2.11, Ge77 2.13, Ge76 2.13, Ge62 2.14"}, "loewdin_charges_e": {"N70": -0.65, "mean of all atoms": 0.03}, "moments_muB": {"cell": 1.0}, "gap_eV": {"r²SCAN+rVV10": 0.15, "HSE06-D3(BJ)": 0.31}, "band_edges_from_the_vacuum_eV": {"r²SCAN+rVV10": {"highest_filled": -4.27, "lowest_empty": -4.12}, "HSE06-D3(BJ)": {"highest_filled": -4.21, "lowest_empty": -3.9}}, "dipole_e_Å": 0.08, "positions_Å": "Ge59 4.43 4.43 15.19; Ge62 6.89 6.89 15.24; N70 5.66 5.66 13.99; Ge76 6.90 4.42 12.79; Ge77 4.42 6.90 12.79"}, {"state": "N in the top atomic layer, without that site's H", "formula": "Ge₁₁₁NH₂₃", "forms_relaxed_by_dft": 1, "bonded_neighbours_Å": {"N6": "Ge13 1.93, Ge12 1.93, Ge8 1.94"}, "loewdin_charges_e": {"N6": -0.78, "mean of all atoms": 0.03}, "gap_eV": {"r²SCAN+rVV10": 0.89, "HSE06-D3(BJ)": 1.25}, "band_edges_from_the_vacuum_eV": {"r²SCAN+rVV10": {"highest_filled": -4.69, "lowest_empty": -3.8}, "HSE06-D3(BJ)": {"highest_filled": -4.83, "lowest_empty": -3.58}}, "dipole_e_Å": 0.03, "positions_Å": "N6 6.25 6.26 24.59; Ge8 7.60 7.60 24.99; Ge12 7.02 4.62 23.90; Ge13 4.62 7.02 23.90"}, {"state": "H₂ in the gas", "formula": "H₂", "bonded_neighbours_Å": {"H1": "H2 0.74"}, "loewdin_charges_e": {"H1": 0.04, "mean of all atoms": 0.04}, "homo_lumo_gap_eV": {"r²SCAN+rVV10": 10.91, "HSE06-D3(BJ)": 11.48}}]}, "notes_on_the_results": {"doubts": ["In the deep reference the dopant's carrier is spread out, while with the dopant in some shallower sites it's trapped on one other atom. Those values include that trapping, which a hybrid tends to favour.", "The slab is bonded otherwise in the state “N in the second atomic layer” than in “N in the ninth atomic layer” (N12–Ge20 parted), so the energy between them includes that rebuilding.", "The slab is bonded otherwise in the state “N in the third atomic layer (between the dimer rows)” than in “N in the ninth atomic layer” (Ge12–N20 parted), so the energy between them includes that rebuilding.", "The slab is bonded otherwise in the state “N in the fourth atomic layer (between the dimer rows)” than in “N in the ninth atomic layer” (Ge20–N27 parted), so the energy between them includes that rebuilding."]}, "run_times": ["r²SCAN+rVV10 relaxation in our DFT code, with the learned potential PET-MAD choosing the steps, 20 runs (136 atoms): 431 to 3,111 s each on 32 vCPUs (AMD EPYC, Intel Xeon).", "r²SCAN+rVV10 single point in our DFT code, with a search for lower electronic states, 20 runs (136 atoms): 170 to 1,246 s each on 32 vCPUs (AMD EPYC, Intel Xeon).", "r²SCAN+rVV10 relaxation in our DFT code, with the learned potential PET-MAD choosing the steps (135 atoms): 333 s on 16 vCPUs (AMD EPYC).", "r²SCAN+rVV10 single point in our DFT code, with a search for lower electronic states (135 atoms): 487 s on 16 vCPUs (Intel Xeon).", "r²SCAN+rVV10 relaxation of a molecule in our DFT code, with the learned potential PET-MAD choosing the steps (2 atoms): 15 s on 8 vCPUs (AMD EPYC).", "r²SCAN+rVV10 single point of a molecule in our DFT code, with a search for lower electronic states, 2 runs (2 atoms): 18 to 20 s each on 8 vCPUs (AMD EPYC).", "rev-vdW-DF2 single point in our DFT code, with a search for lower electronic states, 8 runs (136 atoms): 157 to 349 s each on 32 vCPUs (AMD EPYC).", "RPBE single point in our DFT code, with a search for lower electronic states, 8 runs (136 atoms): 141 to 531 s each on 32 vCPUs (AMD EPYC).", "HSE06-D3(BJ) single point in our DFT code, with a search for lower electronic states, 9 runs (135 to 136 atoms): 36 to 43 s each on one H100.", "r²SCAN+rVV10 single point in our DFT code, with a search for lower electronic states, 9 runs (135 to 136 atoms): 441 to 1,682 s each on 60 vCPUs (AMD EPYC).", "rev-vdW-DF2 single point in our DFT code, with a search for lower electronic states (135 atoms): 503 s on 16 vCPUs (Intel Xeon).", "RPBE single point in our DFT code, with a search for lower electronic states (135 atoms): 247 s on 16 vCPUs (AMD EPYC).", "rev-vdW-DF2 single point of a molecule in our DFT code, with a search for lower electronic states (2 atoms): 9 s on 8 vCPUs (AMD EPYC).", "RPBE single point of a molecule in our DFT code, with a search for lower electronic states (2 atoms): 6 s on 8 vCPUs (AMD EPYC).", "HSE06-D3(BJ) single point of a molecule in our DFT code, with a search for lower electronic states (2 atoms): 9 s on 8 vCPUs (AMD EPYC).", "ωB97M-V single point of a molecule in our DFT code, with a search for lower electronic states (2 atoms): 22 s on 8 vCPUs (AMD EPYC)."]}